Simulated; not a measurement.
{"formula": "V2O5", "space_group": "Pmmn", "property": "the gap and the moments in a hybrid functional", "method": {"name": "a hybrid functional, starting from the crystal as relaxed in r²SCAN+rVV10", "program": "dft", "settings": {"hybrid": "PBE0"}, "run_in": "PBE0", "as_run": ["The DFT code calculated the crystal as relaxed in r²SCAN+rVV10, with no atom moved, in PBE0, which has 25% exact exchange at every range, with the rest of exchange and correlation from PBE."], "in_general": "Bands and any moments are made self-consistent in the hybrid from the ground state's magnetic order, with atoms held and without spin–orbit coupling. The less a crystal screens, the more exact exchange it needs. In our tests against 125 nonmagnetic solids' measured gaps, HSE06 was mostly nearer where PBE0 gave under 5 eV, which averaged 0.5 too wide. PBE0 was nearer above. Beyond 6.5 eV both fell short. The DFT code gives the levels and the moments, and our own scripts find the band edges among them."}, "notes": ["The DFT code calculated the crystal as relaxed in r²SCAN+rVV10, with no atom moved, in PBE0, which has 25% exact exchange at every range, with the rest of exchange and correlation from PBE."], "values": {"band_gap_by_PBE0_in_eV": 4.02}, "structure": {"origin_choice": 2, "cell": {"a": 3.535, "b": 11.564, "c": 4.222}, "sites": [["V", "4e", 0.25, 0.1018, 0.1118], ["O", "2a", 0.25, 0.25, 1.0064], ["O", "4e", 0.25, 0.1032, 0.4852], ["O", "4e", 0.25, 0.5687, 0.9962]], "relaxed_in": "r²SCAN+rVV10", "starting_structure": "a measured one from the Crystallography Open Database"}, "notes_on_the_results": {"notes": ["Band gap (PBE0): 4.02 eV, indirect, from a point near k = (0.47, 0, 0.5) to Γ. The least direct gap is 4.40 eV, at the zone-boundary point k = (0, 0, 0.5). r²SCAN+rVV10's own gap is 2.05 eV, and its least direct gap is 2.37 eV. Here k is in the reciprocal axes of the conventional cell."]}, "run_times": {"this_calculation": ["PBE0 single point with band energies (14 atoms, 64 k-points, bands at 3 k-points): 39 s on 16 vCPUs (Intel Xeon)."]}}